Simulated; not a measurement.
{"formula": "SrCoO3", "space_group": "P6_3/mmc", "property": "orbital make-up of the electronic states", "method": {"name": "r²SCAN+U (U = 2.3 eV on Co), with Löwdin's projections of the states", "program": "our DFT code", "known_error": "In our tests on eleven compounds of Cr to Ni, VASP's U, which acts on other orbitals than our DFT code's, gave the d states 1 to 9 points more of the valence edge, in one made the lowest empty state another band's, and moved the d states' centre up by up to 0.4 eV and the anion's p down by up to 0.6 in the five where those were compared, while another choice of orbitals often changes a share by 10 to 60% of itself."}, "notes": ["Our DFT code projects the states on free atoms' orbitals, made orthogonal by Löwdin's method, and our own script averages over energy, so counts and shares are approximate.", "A shell's centre is the mean energy of the middle 80% of its filled states, over all its element's atoms, and its marks are the means around their 10% and 90% points. Its count includes its share of the bonds, so a formally empty shell has one too.", "What a shell has below the lowest energy that is counted, as in the 2s bands of N, O and F, is left out, so its count can be short.", "Energies are from the valence-band top, and states are counted down to −12 eV. A shell may have gaps between its marks, so its centre is a mean and needn't be a level. Weight in a distant band can pull a mark far out, and the centre too.", "The U lowers the filled states of the shell that it acts on and raises the empty ones, so these figures depend on its size.", "The shares of the highest filled and the lowest empty state are means over any states that are degenerate with them. Those within 0.3 eV can differ, since a flatter band nearby can outweigh that state.", "The rest of the states lies in shells that aren't named, such as most elements' outer s, or in no orbital, as between the atoms. Most metals' empty p shells aren't projected on, so their neighbours' counts and shares take in part of that weight.", "The empty d shell of Sr is projected on for the shares, and not for the counts.", "The d shell of Sr is wide enough to take in part of the neighbours' states, so its weight in the filled states can be too high.", "The remaining notes are on the crystal's structure and ground state.", "In our tests on oxides, the gap in r²SCAN with a U missed measured ones by 0.5 eV on average, and was about as often too wide as too narrow.", "r²SCAN+U can choose the wrong magnetic order, or give one to a crystal that really has none."], "caution": "The crystal's structure or ground state is in some doubt; see the notes after the results.", "values": {"filled_shells": {"Co 3d": {"electrons_per_atom": 6.9, "centre_eV": -3.77, "lower_mark_eV": -6.1, "upper_mark_eV": -1.0}, "O 2p": {"electrons_per_atom": 5.0, "centre_eV": -2.7, "lower_mark_eV": -5.3, "upper_mark_eV": -0.7}}, "shares_within_0.3_eV_of_the_valence_band_top_percent": {"O 2p": 61, "Co 3d": 35, "Sr 4d": 2, "the rest": 1}, "shares_within_0.3_eV_of_the_conduction_band_bottom_percent": {"Co 3d": 80, "O 2p": 18, "Sr 4d": 1, "the rest": 1}, "shares_of_the_highest_filled_state_percent": {"O 2p": 57, "Co 3d": 39, "Sr 4d": 3, "the rest": 1}, "shares_of_the_lowest_empty_state_percent": {"Co 3d": 76, "O 2p": 22, "the rest": 1}, "other_spins_edge_below_the_valence_band_top_eV": 0.33, "other_spins_edge_above_the_conduction_band_bottom_eV": 0.31, "top_and_bottom_have_opposite_spins": false}, "structure": {"cell": {"a": 5.402, "c": 4.71}, "sites": [["Sr", "2c", "1/3", "2/3", 0.25], ["Co", "2a", 0, 0, 0], ["O", "6h", 0.8451, 0.6902, 0.25]], "relaxed_in": "r²SCAN+U (U = 2.3 eV on Co)", "starting_structure": "a guess, made by putting other elements into another crystal's structure, and relaxing or resizing it with learned potentials"}, "ground_state": {"method": "r²SCAN+U", "program": "our DFT code", "energy_above_hull_meV_per_atom": 18, "magnetic_order": "ferromagnetic", "kind_of_order_is_decided_in_this_method": false}, "notes_on_the_results": {"notes": ["The remaining notes are on the crystal's structure and ground state.", "Another structure of this formula, one built by analogy with a form of BaSr₃Co₄O₁₂, in space group Pnma, lies 15 meV per atom below the crystal.", "The magnetic order is undecided, since the lowest states are too close to rank with confidence.", "The gap depends on the order: in r²SCAN+U and on the same k-points, another state, with opposed spins and no net moment, has a gap that is 0.09 eV wider.", "The electrons with a U may settle in several states, and this is the lowest that a search found in this cell."]}, "run_times": {"this_property": ["Our DFT code, r²SCAN+U single point with density of states, 2 runs (10 atoms, 6×6×6 k-mesh, 12×12×12 k-mesh for the density of states, spin-polarised): 32 to 36 s each on 16 vCPUs (AMD EPYC).", "Of these, the runs added for the analysis of the shells (methods run: r²SCAN+U) used 9.6 vCPU-minutes.", "Of these, the runs added for the analysis of the band edges (methods run: r²SCAN+U) used 8.5 vCPU-minutes.", "A calculation may also rest on runs that weren't added for it."]}}